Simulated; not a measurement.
{"formula": "Tl2Sc2USe6", "space_group": "C2/m", "property": "magnetic ground state among collinear orders", "method": {"name": "r²SCAN+rVV10", "program": "dft", "known_error": "On compounds of Ce, Yb and the actinides in our tests, it told rightly whether a magnet has a net moment or is an antiferromagnet in 29 of 41, and gave moments to 30 of 43 that have no magnetic order. Its competing phases and elements may have used any of our builds. Put on one zero, their energies agreed within 0.13 meV per atom in nine of ten, but about one magnetic run in fifty ended in another state."}, "notes": ["The moments are spins alone, and a site's is that within a sphere whose radius is about 0.4 of its atom's shortest bond.", "A label such as Se1 counts that element's sites, in the structure's order.", "The values with spin–orbit coupling rest on a further run, with no atom moved and the spins started along c. All the others leave it out. A small change in an actinide's spin doesn't show that the coupling matters little.", "A partly filled 5f shell has several states in r²SCAN, and a calculation can end in one that is up to 0.1 eV per atom above the lowest, with another gap and another ranking of the magnetic orders.", "The moments on uranium are the spins alone, without the orbital moment, which opposes the spin and is usually as large or larger. The real moments on uranium, and their order, may be quite different, or they may vanish.", "r²SCAN puts the filled 5f levels of uranium too high and the empty ones too low, so the real gap may be much wider than r²SCAN's."], "caution": "Some of these results are doubtful; see the notes after them.", "values": {"magnetic_order": "ferromagnetic", "kind_of_order_is_decided_in_this_method": false, "net_moment_μB_per_formula_unit": 2.0, "magnetisation_T": 0.074, "site_moments_μB": {"U": 1.98, "Se1": -0.03}, "with_spin_orbit": {"sizes_of_spin_moments_μB": {"U": 1.84}, "net_spin_moment_μB_per_formula_unit": 1.89}, "without_it_on_the_same_k_points": {"sizes_of_spin_moments_μB": {"U": 1.98}, "net_spin_moment_μB_per_formula_unit": 2.0}, "list_of_orders_from_another_structure_or_filling": [{"order": "spins opposed in all of the U–U pairs at 6.84 Å, half at 6.89 Å and none at 8.05 Å", "energy_meV_per_magnetic_atom": -63}, {"order": "spins opposed in all of the U–U pairs at 6.84 Å, half at 6.89 Å and all at 8.05 Å", "energy_meV_per_magnetic_atom": -63}, {"order": "spins opposed in none of the U–U pairs at 6.84 Å, all at 6.89 Å and all at 8.05 Å", "energy_meV_per_magnetic_atom": -1.0}, {"order": "spins opposed in none of the U–U pairs at 6.84 Å, all at 6.89 Å and none at 8.05 Å", "energy_meV_per_magnetic_atom": -0.6}, {"order": "parallel spins", "energy_meV_per_magnetic_atom": 0}]}, "structure": {"cell": {"a": 6.858, "b": 12.006, "c": 8.03, "beta": 106.51}, "sites": [["Tl", "4g", 0, 0.1631, 0], ["Sc", "4h", 0, 0.3319, 0.5], ["U", "2c", 0, 0, 0.5], ["Se", "4i", 0.2806, 0, 0.3016], ["Se", "8j", 0.2372, 0.1723, 0.6988]], "relaxed_in": "r²SCAN+rVV10", "starting_structure": "a calculated one from the Alexandria database"}, "ground_state": {"method": "r²SCAN+rVV10", "program": "dft", "energy_above_hull_meV_per_atom": 16}, "notes_on_the_results": {"notes": ["By their coarse meshes of k-points, the list's energies can be several meV off.", "The magnetic order is undecided, since the lowest states are too close to rank with confidence. One of them has opposed spins and no net moment, and the values are for another.", "This is the lowest state found from seven collinear starts. The list's distances and energies, per U, are from rougher runs with fewer k-points, on the structure to which parallel spins first relaxed. With the two compared states relaxed and with the full k-points, the best other state (spins opposed in all of the pairs at 6.84 Å, half at 6.89 Å and all at 8.05 Å) lies 0.1 meV per U higher. The gap depends on the order: in r²SCAN+rVV10 and on the same k-points, another state, with opposed spins and no net moment, has a gap that is 0.15 eV wider. The list leaves out further states, from −0.5 up.", "Parallel spins gain 69 meV per U by a distortion that changes the crystal's symmetry, to which an opposed order led, and the comparison allows for that. Much of that gain may come from another filling of the f orbitals, and not from the atoms' moves.", "A distortion to a lower symmetry strains the crystal by up to 0.4%, which is averaged out in the structure that is given.", "The list is from before parallel spins gained 69 meV per U, so its differences hold much of that gain, and aren't couplings of the spins."]}}